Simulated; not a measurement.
{"material": "amorphous Zr₀.₇Al₀.₃O₁.₈₅ on 4H-SiC", "family": "amorphous insulators on GaN and silicon carbide", "design": {"channel": "4H-SiC", "host": "Zr", "guest": "Al", "share": 0.3, "nitrogen": 0}, "what": "one periodic stack of amorphous Zr₀.₇Al₀.₃O₁.₈₅ and 4H-SiC(0001), with two interfaces", "formula": "Al10Zr24C120H24O75Si120", "method": "Quenched from the melt with the learned potential PET-MAD, and partly relaxed in r²SCAN with the channel's inner planes held. The barriers use this stack's line-up, HSE06 edges for the channel, and dielectric-dependent PBE0 edges for the vibrating glass. The channel is two mirrored halves, whose backs are capped with hydrogen and face each other across a gap.", "check_against_measurements": {"summary": "Barriers for holes were compared with 18 photoemission values from three groups, mostly of simple oxides on GaN. A change of insulator within one group's values was 0.63 eV off, against 1.03 eV for predicting no change, but among the metal oxides alone it was hardly better than predicting no change. Barriers for electrons failed the same check (1.6 eV off, no better than no change), and oxynitrides, the interface's own dipole and the other properties are unchecked.", "properties": {"barrier for holes": {"bar": "missed, with an error in a change of 0.63 eV, where 0.5 was allowed and predicting no change gives 1.03", "least_change_taken_as_resolved": "0.65 eV"}}, "failed": {"barrier for electrons": "an error in a change of 1.63 eV, against a bar of 0.50 and 1.60 for predicting no change"}}, "known_limit": "Against 12 measured cases on GaN and SiC, ten of this method's conduction edges were within about 0.8 eV, as often high as low. MgO's was about 3 eV too low, and that of an oxide of Al and Ti 1.5 eV too high. So a change in the barrier for electrons between insulators was no better than predicting none.", "caveats": ["By our own rule, a cell is partly crystallised if its cations' strongest Bragg peak is over half a perfect crystal's. Glassy ones have 0.15 to 0.4 of it, and some lie between.", "The hybrid's gaps of these glasses can miss those of real films by about 2 eV either way. Silica's is 9.9 eV against a measured 8.9 (Afanas'ev and Stesmans, 2000), and MgO's barriers on GaN are 2.3 eV for holes and 0.1 for electrons, against a measured 1.2 and 2.8 (Supardan and colleagues, 2019)."], "quench_ps": 13.8, "partly_crystallised": false, "strongest_bragg_peak_of_the_cations": 0.174, "barriers_ev": {"electrons": 0.737, "holes": 2.157}, "r2scan_gap_at_one_k_point_ev": 2.686, "largest_force_left_ev_angstrom": 0.245, "structure_from_learned_potential": {"lattice_angstrom": [[9.228, 5.328, 0.0], [-9.228, 5.328, 0.0], [0.0, 0.0, 43.62]], "sites_fractional": [["Si", 0.9976, 0.5063, 0.6274], ["Si", 0.1625, 0.834, 0.6273], ["Si", 0.0019, 0.0035, 0.6279], ["Si", 0.1722, 0.3342, 0.629], ["Si", 0.3292, 0.6655, 0.6292], ["Si", 0.3337, 0.1678, 0.6287], ["Si", 0.5057, 0.5082, 0.6306], ["Si", 0.6719, 0.8378, 0.6277], ["Si", 0.4942, 0.998, 0.6284], ["Si", 0.6717, 0.3331, 0.6307], ["Si", 0.8325, 0.6678, 0.626], ["Si", 0.8321, 0.1668, 0.6297], ["C", 0.1662, 0.6689, 0.6135], ["C", 0.3303, 0.0003, 0.6135], ["C", 0.168, 0.1685, 0.6136], ["C", 0.3357, 0.5026, 0.6148], ["C", 0.4991, 0.832, 0.6152], ["C", 0.5037, 0.337, 0.6166], ["C", 0.6678, 0.6702, 0.6132], ["C", 0.8361, 0.0052, 0.6137], ["C", 0.6653, 0.1646, 0.6149], ["C", 0.8313, 0.5003, 0.6129], ["C", 0.999, 0.8361, 0.6132], ["C", 0.0009, 0.3362, 0.6161], ["Si", 0.1667, 0.6669, 0.5703], ["Si", 0.3327, 0.0002, 0.5705], ["Si", 0.1669, 0.1671, 0.5705], ["Si", 0.334, 0.5005, 0.5711], ["Si", 0.4996, 0.8327, 0.5711], ["Si", 0.5011, 0.3344, 0.5718], ["Si", 0.6663, 0.6669, 0.5703], ["Si", 0.8338, 0.0013, 0.5705], ["Si", 0.6664, 0.1663, 0.5712], ["Si", 0.8324, 0.4995, 0.5702], ["Si", 1.0, 0.8341, 0.5701], ["Si", 1.0, 0.3336, 0.5713], ["C", 0.1667, 0.5, 0.5562], ["C", 0.3333, 0.8333, 0.5562], ["C", 0.1667, 1.0, 0.5562], ["C", 0.3333, 0.3333, 0.5562], ["C", 0.5, 0.6667, 0.5562], ["C", 0.5, 0.1667, 0.5562], ["C", 0.6667, 0.5, 0.5562], ["C", 0.8333, 0.8333, 0.5562], ["C", 0.6667, 1.0, 0.5562], ["C", 0.8333, 0.3333, 0.5562], ["C", 0.0, 0.6667, 0.5562], ["C", 0.0, 0.1667, 0.5562], ["Si", 0.1667, 0.5, 0.5128], ["Si", 0.3333, 0.8333, 0.5128], ["Si", 0.1667, 1.0, 0.5128], ["Si", 0.3333, 0.3333, 0.5128], ["Si", 0.5, 0.6667, 0.5128], ["Si", 0.5, 0.1667, 0.5128], ["Si", 0.6667, 0.5, 0.5128], ["Si", 0.8333, 0.8333, 0.5128], ["Si", 0.6667, 1.0, 0.5128], ["Si", 0.8333, 0.3333, 0.5128], ["Si", 0.0, 0.6667, 0.5128], ["Si", 0.0, 0.1667, 0.5128], ["C", 0.1667, 0.6667, 0.4983], ["C", 0.3333, 0.0, 0.4983], ["C", 0.1667, 0.1667, 0.4983], ["C", 0.3333, 0.5, 0.4983], ["C", 0.5, 0.8333, 0.4983], ["C", 0.5, 0.3333, 0.4983], ["C", 0.6667, 0.6667, 0.4983], ["C", 0.8333, 0.0, 0.4983], ["C", 0.6667, 0.1667, 0.4983], ["C", 0.8333, 0.5, 0.4983], ["C", 0.0, 0.8333, 0.4983], ["C", 0.0, 0.3333, 0.4983], ["Si", 0.1667, 0.6667, 0.4551], ["Si", 0.3333, 0.0, 0.4551], ["Si", 0.1667, 0.1667, 0.4551], ["Si", 0.3333, 0.5, 0.4551], ["Si", 0.5, 0.8333, 0.4551], ["Si", 0.5, 0.3333, 0.4551], ["Si", 0.6667, 0.6667, 0.4551], ["Si", 0.8333, 0.0, 0.4551], ["Si", 0.6667, 0.1667, 0.4551], ["Si", 0.8333, 0.5, 0.4551], ["Si", 0.0, 0.8333, 0.4551], ["Si", 0.0, 0.3333, 0.4551], ["C", 1.0, 0.5, 0.4408], ["C", 0.1667, 0.8333, 0.4408], ["C", 0.0, 0.0, 0.4408], ["C", 0.1667, 0.3333, 0.4408], ["C", 0.3333, 0.6667, 0.4408], ["C", 0.3333, 0.1667, 0.4408], ["C", 0.5, 0.5, 0.4408], ["C", 0.6667, 0.8333, 0.4408], ["C", 0.5, 1.0, 0.4408], ["C", 0.6667, 0.3333, 0.4408], ["C", 0.8333, 0.6667, 0.4408], ["C", 0.8333, 0.1667, 0.4408], ["Si", 1.0, 0.5, 0.3974], ["Si", 0.1667, 0.8333, 0.3974], ["Si", 0.0, 0.0, 0.3974], ["Si", 0.1667, 0.3333, 0.3974], ["Si", 0.3333, 0.6667, 0.3974], ["Si", 0.3333, 0.1667, 0.3974], ["Si", 0.5, 0.5, 0.3974], ["Si", 0.6667, 0.8333, 0.3974], ["Si", 0.5, 1.0, 0.3974], ["Si", 0.6667, 0.3333, 0.3974], ["Si", 0.8333, 0.6667, 0.3974], ["Si", 0.8333, 0.1667, 0.3974], ["C", 0.1667, 0.6667, 0.3829], ["C", 0.3333, 0.0, 0.3829], ["C", 0.1667, 0.1667, 0.3829], ["C", 0.3333, 0.5, 0.3829], ["C", 0.5, 0.8333, 0.3829], ["C", 0.5, 0.3333, 0.3829], ["C", 0.6667, 0.6667, 0.3829], ["C", 0.8333, 0.0, 0.3829], ["C", 0.6667, 0.1667, 0.3829], ["C", 0.8333, 0.5, 0.3829], ["C", 0.0, 0.8333, 0.3829], ["C", 0.0, 0.3333, 0.3829], ["H", 0.1667, 0.6667, 0.3584], ["H", 0.3333, 0.0, 0.3584], ["H", 0.1667, 0.1667, 0.3584], ["H", 0.3333, 0.5, 0.3584], ["H", 0.5, 0.8333, 0.3584], ["H", 0.5, 0.3333, 0.3584], ["H", 0.6667, 0.6667, 0.3584], ["H", 0.8333, 0.0, 0.3584], ["H", 0.6667, 0.1667, 0.3584], ["H", 0.8333, 0.5, 0.3584], ["H", 0.0, 0.8333, 0.3584], ["H", 0.0, 0.3333, 0.3584], ["Si", 0.0014, 0.5048, 0.9987], ["Si", 0.1653, 0.8387, 0.0013], ["Si", 0.0017, 0.0057, 0.0027], ["Si", 0.1677, 0.3362, 0.0007], ["Si", 0.3346, 0.6719, 0.0007], ["Si", 0.3352, 0.1694, 0.0001], ["Si", 0.4989, 0.5049, 0.9982], ["Si", 0.67, 0.8385, 0.0004], ["Si", 0.4982, 0.0031, 0.9983], ["Si", 0.671, 0.3378, 0.9958], ["Si", 0.8344, 0.6699, 0.0002], ["Si", 0.8353, 0.1684, 0.9983], ["C", 0.1679, 0.6713, 0.014], ["C", 0.3338, 0.0032, 0.0145], ["C", 0.1698, 0.171, 0.0153], ["C", 0.334, 0.5046, 0.0143], ["C", 0.5011, 0.8376, 0.014], ["C", 0.503, 0.3386, 0.0122], ["C", 0.6658, 0.6682, 0.0139], ["C", 0.8341, 0.0038, 0.015], ["C", 0.6674, 0.1694, 0.0122], ["C", 0.8343, 0.502, 0.0133], ["C", 0.9999, 0.8369, 0.0159], ["C", 0.0002, 0.3369, 0.0135], ["Si", 0.1668, 0.6672, 0.0576], ["Si", 0.3337, 0.0007, 0.0577], ["Si", 0.1675, 0.1674, 0.0582], ["Si", 0.3338, 0.5009, 0.0577], ["Si", 0.5002, 0.8343, 0.0575], ["Si", 0.5012, 0.3348, 0.0566], ["Si", 0.6661, 0.6664, 0.0574], ["Si", 0.833, 0.0006, 0.058], ["Si", 0.6668, 0.1674, 0.0564], ["Si", 0.833, 0.4996, 0.0569], ["Si", 0.9999, 0.8337, 0.0584], ["Si", 0.9995, 0.3339, 0.0572], ["C", 0.1667, 0.5, 0.072], ["C", 0.3333, 0.8333, 0.072], ["C", 0.1667, 1.0, 0.072], ["C", 0.3333, 0.3333, 0.072], ["C", 0.5, 0.6667, 0.072], ["C", 0.5, 0.1667, 0.072], ["C", 0.6667, 0.5, 0.072], ["C", 0.8333, 0.8333, 0.072], ["C", 0.6667, 1.0, 0.072], ["C", 0.8333, 0.3333, 0.072], ["C", 0.0, 0.6667, 0.072], ["C", 0.0, 0.1667, 0.072], ["Si", 0.1667, 0.5, 0.1154], ["Si", 0.3333, 0.8333, 0.1154], ["Si", 0.1667, 1.0, 0.1154], ["Si", 0.3333, 0.3333, 0.1154], ["Si", 0.5, 0.6667, 0.1154], ["Si", 0.5, 0.1667, 0.1154], ["Si", 0.6667, 0.5, 0.1154], ["Si", 0.8333, 0.8333, 0.1154], ["Si", 0.6667, 1.0, 0.1154], ["Si", 0.8333, 0.3333, 0.1154], ["Si", 0.0, 0.6667, 0.1154], ["Si", 0.0, 0.1667, 0.1154], ["C", 0.1667, 0.6667, 0.1299], ["C", 0.3333, 0.0, 0.1299], ["C", 0.1667, 0.1667, 0.1299], ["C", 0.3333, 0.5, 0.1299], ["C", 0.5, 0.8333, 0.1299], ["C", 0.5, 0.3333, 0.1299], ["C", 0.6667, 0.6667, 0.1299], ["C", 0.8333, 0.0, 0.1299], ["C", 0.6667, 0.1667, 0.1299], ["C", 0.8333, 0.5, 0.1299], ["C", 0.0, 0.8333, 0.1299], ["C", 0.0, 0.3333, 0.1299], ["Si", 0.1667, 0.6667, 0.1732], ["Si", 0.3333, 0.0, 0.1732], ["Si", 0.1667, 0.1667, 0.1732], ["Si", 0.3333, 0.5, 0.1732], ["Si", 0.5, 0.8333, 0.1732], ["Si", 0.5, 0.3333, 0.1732], ["Si", 0.6667, 0.6667, 0.1732], ["Si", 0.8333, 0.0, 0.1732], ["Si", 0.6667, 0.1667, 0.1732], ["Si", 0.8333, 0.5, 0.1732], ["Si", 0.0, 0.8333, 0.1732], ["Si", 0.0, 0.3333, 0.1732], ["C", 1.0, 0.5, 0.1875], ["C", 0.1667, 0.8333, 0.1875], ["C", 0.0, 0.0, 0.1875], ["C", 0.1667, 0.3333, 0.1875], ["C", 0.3333, 0.6667, 0.1875], ["C", 0.3333, 0.1667, 0.1875], ["C", 0.5, 0.5, 0.1875], ["C", 0.6667, 0.8333, 0.1875], ["C", 0.5, 1.0, 0.1875], ["C", 0.6667, 0.3333, 0.1875], ["C", 0.8333, 0.6667, 0.1875], ["C", 0.8333, 0.1667, 0.1875], ["Si", 1.0, 0.5, 0.2309], ["Si", 0.1667, 0.8333, 0.2309], ["Si", 0.0, 0.0, 0.2309], ["Si", 0.1667, 0.3333, 0.2309], ["Si", 0.3333, 0.6667, 0.2309], ["Si", 0.3333, 0.1667, 0.2309], ["Si", 0.5, 0.5, 0.2309], ["Si", 0.6667, 0.8333, 0.2309], ["Si", 0.5, 1.0, 0.2309], ["Si", 0.6667, 0.3333, 0.2309], ["Si", 0.8333, 0.6667, 0.2309], ["Si", 0.8333, 0.1667, 0.2309], ["C", 0.1667, 0.6667, 0.2453], ["C", 0.3333, 0.0, 0.2453], ["C", 0.1667, 0.1667, 0.2453], ["C", 0.3333, 0.5, 0.2453], ["C", 0.5, 0.8333, 0.2453], ["C", 0.5, 0.3333, 0.2453], ["C", 0.6667, 0.6667, 0.2453], ["C", 0.8333, 0.0, 0.2453], ["C", 0.6667, 0.1667, 0.2453], ["C", 0.8333, 0.5, 0.2453], ["C", 0.0, 0.8333, 0.2453], ["C", 0.0, 0.3333, 0.2453], ["H", 0.1667, 0.6667, 0.2699], ["H", 0.3333, 0.0, 0.2699], ["H", 0.1667, 0.1667, 0.2699], ["H", 0.3333, 0.5, 0.2699], ["H", 0.5, 0.8333, 0.2699], ["H", 0.5, 0.3333, 0.2699], ["H", 0.6667, 0.6667, 0.2699], ["H", 0.8333, 0.0, 0.2699], ["H", 0.6667, 0.1667, 0.2699], ["H", 0.8333, 0.5, 0.2699], ["H", 0.0, 0.8333, 0.2699], ["H", 0.0, 0.3333, 0.2699], ["Zr", 0.7715, 0.5326, 0.7515], ["O", 0.3401, 0.5533, 0.8419], ["O", 0.4759, 0.9971, 0.9612], ["O", 0.9843, 0.2822, 0.8464], ["O", 0.6523, 0.342, 0.7758], ["O", 0.3353, 0.1676, 0.9622], ["O", 0.7037, 0.33, 0.667], ["Zr", 0.6084, 0.6664, 0.8101], ["Zr", 0.8872, 0.0038, 0.7581], ["Zr", 0.2808, 0.6563, 0.8107], ["Zr", 0.1703, 0.6519, 0.9319], ["O", 0.9498, 0.6806, 0.864], ["O", 0.1218, 0.6854, 0.7167], ["O", 0.4724, 0.9687, 0.8922], ["O", 0.1924, 0.3384, 0.6665], ["O", 0.9986, 0.91, 0.775], ["O", 0.0014, 0.0118, 0.6658], ["O", 0.4832, 0.5186, 0.9599], ["O", 0.9214, 0.345, 0.7775], ["Zr", 0.1952, 0.1304, 0.7016], ["O", 0.1772, 0.3301, 0.9637], ["O", 0.2325, 0.9702, 0.7206], ["O", 0.261, 0.0346, 0.7874], ["O", 0.565, 0.4587, 0.8484], ["Al", 0.8562, 0.0161, 0.6879], ["O", 0.8769, 0.6978, 0.7177], ["O", 0.0195, 0.5226, 0.9613], ["Al", 0.9915, 0.8434, 0.9481], ["O", 0.7039, 0.8547, 0.6649], ["O", 0.1511, 0.8407, 0.9632], ["O", 0.6982, 0.535, 0.9095], ["O", 0.2299, 0.254, 0.8426], ["O", 0.2565, 0.0262, 0.851], ["O", 0.8384, 0.67, 0.6639], ["O", 0.5986, 0.5631, 0.735], ["O", 0.2975, 0.7828, 0.7695], ["O", 0.0183, 0.1642, 0.7919], ["O", 0.3042, 0.2822, 0.7316], ["Zr", 0.6932, 0.6885, 0.6962], ["Al", 0.9872, 0.6744, 0.6879], ["O", 0.5287, 0.7238, 0.9065], ["O", 0.4868, 0.8707, 0.7201], ["Zr", 0.5407, 0.8807, 0.7625], ["O", 0.1883, 0.8254, 0.9083], ["Al", 0.6069, 0.3949, 0.8129], ["O", 0.4532, 0.6701, 0.7818], ["O", 0.7861, 0.3847, 0.8292], ["O", 0.6806, 0.3426, 0.9589], ["O", 0.7435, 0.078, 0.7608], ["Zr", 0.9501, 0.6098, 0.8232], ["Zr", 0.912, 0.079, 0.9269], ["O", 0.2839, 0.5434, 0.7255], ["Zr", 0.0671, 0.8861, 0.8775], ["Zr", 0.2826, 0.2843, 0.9321], ["O", 0.9833, 0.6252, 0.7703], ["Zr", 0.1186, 0.0704, 0.8143], ["O", 0.4623, 0.978, 0.665], ["O", 0.7754, 0.0301, 0.8942], ["O", 0.4981, 0.2097, 0.8281], ["O", 0.6642, 0.8354, 0.963], ["Zr", 0.1828, 0.3989, 0.8689], ["O", 0.5148, 0.0374, 0.7828], ["O", 0.7119, 0.8441, 0.7836], ["Al", 0.6957, 0.3709, 0.9184], ["O", 0.0933, 0.2377, 0.9074], ["Zr", 0.1445, 0.8463, 0.7612], ["O", 0.6934, 0.1063, 0.8389], ["O", 0.9997, 0.104, 0.7181], ["O", 0.8502, 0.6881, 0.9634], ["O", 0.8368, 0.1654, 0.6691], ["O", 0.8478, 0.158, 0.9613], ["O", 0.948, 0.895, 0.9129], ["O", 0.3764, 0.4097, 0.8937], ["Al", 0.8152, 0.2754, 0.8588], ["O", 0.9844, 0.518, 0.6655], ["O", 0.4832, 0.4474, 0.793], ["O", 0.1418, 0.8156, 0.6651], ["O", 0.8394, 0.4293, 0.7232], ["O", 0.1743, 0.5372, 0.8991], ["Zr", 0.3833, 0.0314, 0.924], ["O", 0.0772, 0.5154, 0.8241], ["Zr", 0.5889, 0.5897, 0.8845], ["Zr", 0.3733, 0.9863, 0.8187], ["O", 0.0038, 0.0031, 0.9648], ["O", 0.3016, 0.6528, 0.6674], ["O", 0.7576, 0.5961, 0.8016], ["O", 0.5292, 0.5437, 0.6674], ["O", 0.194, 0.4542, 0.7804], ["Zr", 0.3803, 0.4626, 0.7552], ["O", 0.344, 0.6791, 0.9611], ["O", 0.759, 0.8827, 0.7189], ["O", 0.1633, 0.7856, 0.8166], ["O", 0.2434, 0.1041, 0.9047], ["O", 0.9783, 0.9401, 0.843], ["Zr", 0.7139, 0.2047, 0.7931], ["O", 0.32, 0.1582, 0.6657], ["O", 0.803, 0.3305, 0.8948], ["O", 0.6517, 0.7586, 0.8519], ["Al", 0.0404, 0.3372, 0.8052], ["Zr", 0.3944, 0.2422, 0.8657], ["Zr", 0.324, 0.8526, 0.6967], ["O", 0.511, 0.2417, 0.9058], ["Al", 0.5128, 0.693, 0.9456], ["O", 0.4426, 0.8435, 0.8311], ["Zr", 0.0673, 0.4976, 0.745], ["Al", 0.2084, 0.4824, 0.6891], ["O", 0.0297, 0.3818, 0.7062], ["Zr", 0.6003, 0.9184, 0.8693], ["Al", 0.8582, 0.3482, 0.6878]]}, "structure_after_r2scan": {"lattice_angstrom": [[9.228, 5.328, 0.0], [-9.228, 5.328, 0.0], [0.0, 0.0, 43.62]], "sites_fractional": [["Si", 0.9936, 0.4991, 0.6277], ["Si", 0.1584, 0.8274, 0.6275], ["Si", 0.9987, 0.9983, 0.6276], ["Si", 0.1686, 0.3297, 0.629], ["Si", 0.3256, 0.6594, 0.6294], ["Si", 0.3293, 0.1622, 0.6294], ["Si", 0.5018, 0.5016, 0.63], ["Si", 0.6681, 0.831, 0.6277], ["Si", 0.4914, 0.9925, 0.6289], ["Si", 0.6683, 0.3278, 0.6307], ["Si", 0.8299, 0.6635, 0.6262], ["Si", 0.8283, 0.16, 0.6296], ["C", 0.1629, 0.6631, 0.6138], ["C", 0.3276, 0.9955, 0.6141], ["C", 0.1652, 0.1644, 0.6138], ["C", 0.3327, 0.4979, 0.6148], ["C", 0.4961, 0.827, 0.6155], ["C", 0.5, 0.331, 0.6167], ["C", 0.6649, 0.6646, 0.6131], ["C", 0.8325, 0.9994, 0.6136], ["C", 0.662, 0.1594, 0.615], ["C", 0.8288, 0.4961, 0.6131], ["C", 0.9966, 0.8316, 0.6132], ["C", 0.9974, 0.3306, 0.6161], ["Si", 0.1661, 0.6659, 0.5705], ["Si", 0.3321, 0.9993, 0.5708], ["Si", 0.1666, 0.1664, 0.5706], ["Si", 0.3336, 0.4999, 0.5711], ["Si", 0.499, 0.8317, 0.5712], ["Si", 0.5004, 0.3331, 0.5718], ["Si", 0.666, 0.666, 0.5703], ["Si", 0.8332, 0.0004, 0.5704], ["Si", 0.6657, 0.1652, 0.5712], ["Si", 0.8321, 0.4989, 0.5703], ["Si", 0.9997, 0.8334, 0.5701], ["Si", 0.9993, 0.3327, 0.5713], ["C", 0.1667, 0.5, 0.5562], ["C", 0.3333, 0.8333, 0.5562], ["C", 0.1667, 1.0, 0.5562], ["C", 0.3333, 0.3333, 0.5562], ["C", 0.5, 0.6667, 0.5562], ["C", 0.5, 0.1667, 0.5562], ["C", 0.6667, 0.5, 0.5562], ["C", 0.8333, 0.8333, 0.5562], ["C", 0.6667, 1.0, 0.5562], ["C", 0.8333, 0.3333, 0.5562], ["C", 0.0, 0.6667, 0.5562], ["C", 0.0, 0.1667, 0.5562], ["Si", 0.1667, 0.5, 0.5128], ["Si", 0.3333, 0.8333, 0.5128], ["Si", 0.1667, 1.0, 0.5128], ["Si", 0.3333, 0.3333, 0.5128], ["Si", 0.5, 0.6667, 0.5128], ["Si", 0.5, 0.1667, 0.5128], ["Si", 0.6667, 0.5, 0.5128], ["Si", 0.8333, 0.8333, 0.5128], ["Si", 0.6667, 1.0, 0.5128], ["Si", 0.8333, 0.3333, 0.5128], ["Si", 0.0, 0.6667, 0.5128], ["Si", 0.0, 0.1667, 0.5128], ["C", 0.1667, 0.6667, 0.4983], ["C", 0.3333, 0.0, 0.4983], ["C", 0.1667, 0.1667, 0.4983], ["C", 0.3333, 0.5, 0.4983], ["C", 0.5, 0.8333, 0.4983], ["C", 0.5, 0.3333, 0.4983], ["C", 0.6667, 0.6667, 0.4983], ["C", 0.8333, 0.0, 0.4983], ["C", 0.6667, 0.1667, 0.4983], ["C", 0.8333, 0.5, 0.4983], ["C", 0.0, 0.8333, 0.4983], ["C", 0.0, 0.3333, 0.4983], ["Si", 0.1667, 0.6667, 0.4551], ["Si", 0.3333, 0.0, 0.4551], ["Si", 0.1667, 0.1667, 0.4551], ["Si", 0.3333, 0.5, 0.4551], ["Si", 0.5, 0.8333, 0.4551], ["Si", 0.5, 0.3333, 0.4551], ["Si", 0.6667, 0.6667, 0.4551], ["Si", 0.8333, 0.0, 0.4551], ["Si", 0.6667, 0.1667, 0.4551], ["Si", 0.8333, 0.5, 0.4551], ["Si", 0.0, 0.8333, 0.4551], ["Si", 0.0, 0.3333, 0.4551], ["C", 1.0, 0.5, 0.4408], ["C", 0.1667, 0.8333, 0.4408], ["C", 0.0, 0.0, 0.4408], ["C", 0.1667, 0.3333, 0.4408], ["C", 0.3333, 0.6667, 0.4408], ["C", 0.3333, 0.1667, 0.4408], ["C", 0.5, 0.5, 0.4408], ["C", 0.6667, 0.8333, 0.4408], ["C", 0.5, 1.0, 0.4408], ["C", 0.6667, 0.3333, 0.4408], ["C", 0.8333, 0.6667, 0.4408], ["C", 0.8333, 0.1667, 0.4408], ["Si", 1.0, 0.5, 0.3974], ["Si", 0.1667, 0.8333, 0.3974], ["Si", 0.0, 0.0, 0.3974], ["Si", 0.1667, 0.3333, 0.3974], ["Si", 0.3333, 0.6667, 0.3974], ["Si", 0.3333, 0.1667, 0.3974], ["Si", 0.5, 0.5, 0.3974], ["Si", 0.6667, 0.8333, 0.3974], ["Si", 0.5, 1.0, 0.3974], ["Si", 0.6667, 0.3333, 0.3974], ["Si", 0.8333, 0.6667, 0.3974], ["Si", 0.8333, 0.1667, 0.3974], ["C", 0.1667, 0.6667, 0.3829], ["C", 0.3333, 0.0, 0.3829], ["C", 0.1667, 0.1667, 0.3829], ["C", 0.3333, 0.5, 0.3829], ["C", 0.5, 0.8333, 0.3829], ["C", 0.5, 0.3333, 0.3829], ["C", 0.6667, 0.6667, 0.3829], ["C", 0.8333, 0.0, 0.3829], ["C", 0.6667, 0.1667, 0.3829], ["C", 0.8333, 0.5, 0.3829], ["C", 0.0, 0.8333, 0.3829], ["C", 0.0, 0.3333, 0.3829], ["H", 0.1667, 0.6667, 0.3584], ["H", 0.3333, 0.0, 0.3584], ["H", 0.1667, 0.1667, 0.3584], ["H", 0.3333, 0.5, 0.3584], ["H", 0.5, 0.8333, 0.3584], ["H", 0.5, 0.3333, 0.3584], ["H", 0.6667, 0.6667, 0.3584], ["H", 0.8333, 0.0, 0.3584], ["H", 0.6667, 0.1667, 0.3584], ["H", 0.8333, 0.5, 0.3584], ["H", 0.0, 0.8333, 0.3584], ["H", 0.0, 0.3333, 0.3584], ["Si", 0.005, 0.505, 0.9987], ["Si", 0.1724, 0.8404, 0.0006], ["Si", 0.0065, 0.0037, 0.0003], ["Si", 0.1708, 0.3377, 0.0009], ["Si", 0.3361, 0.6705, 0.0008], ["Si", 0.338, 0.1698, 0.0001], ["Si", 0.5031, 0.5057, 0.9992], ["Si", 0.6734, 0.8385, 0.0003], ["Si", 0.5039, 0.0042, 0.9999], ["Si", 0.6717, 0.3358, 0.9958], ["Si", 0.8391, 0.6709, 0.9995], ["Si", 0.8374, 0.1677, 0.9987], ["C", 0.1706, 0.6717, 0.014], ["C", 0.3381, 0.0043, 0.0148], ["C", 0.171, 0.1699, 0.0145], ["C", 0.3362, 0.5043, 0.0148], ["C", 0.5045, 0.8368, 0.014], ["C", 0.5051, 0.3379, 0.0123], ["C", 0.6712, 0.6702, 0.014], ["C", 0.839, 0.0028, 0.0141], ["C", 0.6715, 0.1703, 0.0129], ["C", 0.8363, 0.5016, 0.0127], ["C", 0.0052, 0.8377, 0.0148], ["C", 0.0023, 0.3365, 0.0134], ["Si", 0.1671, 0.6674, 0.0576], ["Si", 0.334, 0.0008, 0.0578], ["Si", 0.1673, 0.1668, 0.0578], ["Si", 0.3338, 0.5007, 0.0578], ["Si", 0.5007, 0.8338, 0.0576], ["Si", 0.5014, 0.3343, 0.0567], ["Si", 0.6674, 0.667, 0.0574], ["Si", 0.8342, 0.0001, 0.0576], ["Si", 0.6676, 0.1678, 0.0568], ["Si", 0.8332, 0.4994, 0.0567], ["Si", 0.0008, 0.8341, 0.0578], ["Si", 0.9997, 0.3338, 0.0572], ["C", 0.1667, 0.5, 0.072], ["C", 0.3333, 0.8333, 0.072], ["C", 0.1667, 1.0, 0.072], ["C", 0.3333, 0.3333, 0.072], ["C", 0.5, 0.6667, 0.072], ["C", 0.5, 0.1667, 0.072], ["C", 0.6667, 0.5, 0.072], ["C", 0.8333, 0.8333, 0.072], ["C", 0.6667, 1.0, 0.072], ["C", 0.8333, 0.3333, 0.072], ["C", 0.0, 0.6667, 0.072], ["C", 0.0, 0.1667, 0.072], ["Si", 0.1667, 0.5, 0.1154], ["Si", 0.3333, 0.8333, 0.1154], ["Si", 0.1667, 1.0, 0.1154], ["Si", 0.3333, 0.3333, 0.1154], ["Si", 0.5, 0.6667, 0.1154], ["Si", 0.5, 0.1667, 0.1154], ["Si", 0.6667, 0.5, 0.1154], ["Si", 0.8333, 0.8333, 0.1154], ["Si", 0.6667, 1.0, 0.1154], ["Si", 0.8333, 0.3333, 0.1154], ["Si", 0.0, 0.6667, 0.1154], ["Si", 0.0, 0.1667, 0.1154], ["C", 0.1667, 0.6667, 0.1299], ["C", 0.3333, 0.0, 0.1299], ["C", 0.1667, 0.1667, 0.1299], ["C", 0.3333, 0.5, 0.1299], ["C", 0.5, 0.8333, 0.1299], ["C", 0.5, 0.3333, 0.1299], ["C", 0.6667, 0.6667, 0.1299], ["C", 0.8333, 0.0, 0.1299], ["C", 0.6667, 0.1667, 0.1299], ["C", 0.8333, 0.5, 0.1299], ["C", 0.0, 0.8333, 0.1299], ["C", 0.0, 0.3333, 0.1299], ["Si", 0.1667, 0.6667, 0.1732], ["Si", 0.3333, 0.0, 0.1732], ["Si", 0.1667, 0.1667, 0.1732], ["Si", 0.3333, 0.5, 0.1732], ["Si", 0.5, 0.8333, 0.1732], ["Si", 0.5, 0.3333, 0.1732], ["Si", 0.6667, 0.6667, 0.1732], ["Si", 0.8333, 0.0, 0.1732], ["Si", 0.6667, 0.1667, 0.1732], ["Si", 0.8333, 0.5, 0.1732], ["Si", 0.0, 0.8333, 0.1732], ["Si", 0.0, 0.3333, 0.1732], ["C", 1.0, 0.5, 0.1875], ["C", 0.1667, 0.8333, 0.1875], ["C", 0.0, 0.0, 0.1875], ["C", 0.1667, 0.3333, 0.1875], ["C", 0.3333, 0.6667, 0.1875], ["C", 0.3333, 0.1667, 0.1875], ["C", 0.5, 0.5, 0.1875], ["C", 0.6667, 0.8333, 0.1875], ["C", 0.5, 1.0, 0.1875], ["C", 0.6667, 0.3333, 0.1875], ["C", 0.8333, 0.6667, 0.1875], ["C", 0.8333, 0.1667, 0.1875], ["Si", 1.0, 0.5, 0.2309], ["Si", 0.1667, 0.8333, 0.2309], ["Si", 0.0, 0.0, 0.2309], ["Si", 0.1667, 0.3333, 0.2309], ["Si", 0.3333, 0.6667, 0.2309], ["Si", 0.3333, 0.1667, 0.2309], ["Si", 0.5, 0.5, 0.2309], ["Si", 0.6667, 0.8333, 0.2309], ["Si", 0.5, 1.0, 0.2309], ["Si", 0.6667, 0.3333, 0.2309], ["Si", 0.8333, 0.6667, 0.2309], ["Si", 0.8333, 0.1667, 0.2309], ["C", 0.1667, 0.6667, 0.2453], ["C", 0.3333, 0.0, 0.2453], ["C", 0.1667, 0.1667, 0.2453], ["C", 0.3333, 0.5, 0.2453], ["C", 0.5, 0.8333, 0.2453], ["C", 0.5, 0.3333, 0.2453], ["C", 0.6667, 0.6667, 0.2453], ["C", 0.8333, 0.0, 0.2453], ["C", 0.6667, 0.1667, 0.2453], ["C", 0.8333, 0.5, 0.2453], ["C", 0.0, 0.8333, 0.2453], ["C", 0.0, 0.3333, 0.2453], ["H", 0.1667, 0.6667, 0.2699], ["H", 0.3333, 0.0, 0.2699], ["H", 0.1667, 0.1667, 0.2699], ["H", 0.3333, 0.5, 0.2699], ["H", 0.5, 0.8333, 0.2699], ["H", 0.5, 0.3333, 0.2699], ["H", 0.6667, 0.6667, 0.2699], ["H", 0.8333, 0.0, 0.2699], ["H", 0.6667, 0.1667, 0.2699], ["H", 0.8333, 0.5, 0.2699], ["H", 0.0, 0.8333, 0.2699], ["H", 0.0, 0.3333, 0.2699], ["Zr", 0.7436, 0.4877, 0.7529], ["O", 0.3085, 0.5047, 0.8482], ["O", 0.4908, 0.002, 0.9626], ["O", 0.9278, 0.2093, 0.846], ["O", 0.6216, 0.2958, 0.7774], ["O", 0.3305, 0.16, 0.9619], ["O", 0.6988, 0.3227, 0.667], ["Zr", 0.5976, 0.6325, 0.8113], ["Zr", 0.8623, 0.9679, 0.7578], ["Zr", 0.2519, 0.6036, 0.8158], ["Zr", 0.1678, 0.6405, 0.9295], ["O", 0.8884, 0.6293, 0.8612], ["O", 0.11, 0.6637, 0.7175], ["O", 0.3777, 0.8602, 0.9022], ["O", 0.1866, 0.3336, 0.6665], ["O", 0.9719, 0.869, 0.7719], ["O", 0.9953, 0.0023, 0.6656], ["O", 0.498, 0.5282, 0.9622], ["O", 0.8931, 0.307, 0.78], ["Zr", 0.1783, 0.1055, 0.7018], ["O", 0.1792, 0.3345, 0.9638], ["O", 0.214, 0.9446, 0.7203], ["O", 0.223, 0.9747, 0.7888], ["O", 0.5234, 0.4046, 0.8502], ["Al", 0.8438, 0.9954, 0.6874], ["O", 0.8583, 0.6563, 0.7184], ["O", 0.0278, 0.5226, 0.9614], ["Al", 0.998, 0.8252, 0.9422], ["O", 0.6974, 0.8408, 0.6648], ["O", 0.1734, 0.8516, 0.9621], ["O", 0.6527, 0.4899, 0.9085], ["O", 0.1857, 0.2051, 0.8439], ["O", 0.2067, 0.972, 0.8517], ["O", 0.8359, 0.6645, 0.6641], ["O", 0.581, 0.5302, 0.7354], ["O", 0.2633, 0.739, 0.7738], ["O", 0.9964, 0.1241, 0.7907], ["O", 0.282, 0.2513, 0.7333], ["Zr", 0.6816, 0.6622, 0.6969], ["Al", 0.9792, 0.6576, 0.6879], ["O", 0.5073, 0.6932, 0.9081], ["O", 0.4602, 0.8392, 0.7227], ["Zr", 0.5078, 0.8361, 0.7653], ["O", 0.0699, 0.748, 0.9126], ["Al", 0.5707, 0.345, 0.8151], ["O", 0.4277, 0.6311, 0.7865], ["O", 0.7448, 0.3277, 0.8314], ["O", 0.6723, 0.3293, 0.9588], ["O", 0.7127, 0.0331, 0.764], ["Zr", 0.918, 0.5479, 0.8249], ["Zr", 0.8455, 0.0232, 0.9284], ["O", 0.2724, 0.5199, 0.7272], ["Zr", 0.0062, 0.8313, 0.8758], ["Zr", 0.2064, 0.2153, 0.9334], ["O", 0.9599, 0.585, 0.7714], ["Zr", 0.0871, 0.0246, 0.8143], ["O", 0.4605, 0.969, 0.6658], ["O", 0.7135, 0.0066, 0.8952], ["O", 0.4468, 0.1592, 0.8288], ["O", 0.6688, 0.8394, 0.9616], ["Zr", 0.1265, 0.3459, 0.8702], ["O", 0.4826, 0.9902, 0.786], ["O", 0.6875, 0.7989, 0.7823], ["Al", 0.6732, 0.3391, 0.918], ["O", 0.0309, 0.1821, 0.9077], ["Zr", 0.1156, 0.8047, 0.7585], ["O", 0.6297, 0.049, 0.8417], ["O", 0.9809, 0.0787, 0.7184], ["O", 0.8576, 0.69, 0.963], ["O", 0.8285, 0.1519, 0.669], ["O", 0.8409, 0.1481, 0.9616], ["O", 0.9058, 0.8688, 0.9113], ["O", 0.3236, 0.3453, 0.8969], ["Al", 0.7661, 0.2037, 0.8625], ["O", 0.9777, 0.5045, 0.6661], ["O", 0.4636, 0.4138, 0.7939], ["O", 0.1341, 0.803, 0.6653], ["O", 0.8171, 0.3863, 0.7256], ["O", 0.1478, 0.5005, 0.8997], ["Zr", 0.3699, 0.0123, 0.9296], ["O", 0.0513, 0.451, 0.8304], ["Zr", 0.5289, 0.531, 0.8855], ["Zr", 0.3336, 0.9316, 0.8209], ["O", 0.0158, 0.002, 0.9612], ["O", 0.295, 0.6434, 0.668], ["O", 0.7345, 0.5483, 0.8028], ["O", 0.5225, 0.5304, 0.6671], ["O", 0.1657, 0.4132, 0.7818], ["Zr", 0.3596, 0.4311, 0.7568], ["O", 0.3452, 0.6777, 0.9618], ["O", 0.7452, 0.8548, 0.7181], ["O", 0.1329, 0.7195, 0.8243], ["O", 0.212, 0.0505, 0.9067], ["O", 0.9307, 0.8881, 0.8389], ["Zr", 0.6811, 0.1593, 0.7961], ["O", 0.3112, 0.1478, 0.6665], ["O", 0.7839, 0.3006, 0.8952], ["O", 0.6077, 0.7103, 0.8536], ["Al", 0.0075, 0.2858, 0.8065], ["Zr", 0.3492, 0.1888, 0.8675], ["Zr", 0.3161, 0.838, 0.6958], ["O", 0.4937, 0.189, 0.9035], ["Al", 0.5091, 0.685, 0.9475], ["O", 0.4046, 0.7942, 0.8357], ["Zr", 0.0458, 0.4631, 0.7475], ["Al", 0.1994, 0.4718, 0.6902], ["O", 0.0201, 0.3659, 0.7067], ["Zr", 0.5375, 0.853, 0.8742], ["Al", 0.8476, 0.3298, 0.6882]]}, "definitions": "The barrier for holes is the channel's valence edge less the insulator's, and that for electrons is the insulator's conduction edge less the channel's. By our own rule, the glass's valence edge passes over one filled level for every 20 anions, which in oxides usually puts it 0.2 to 0.7 eV under the highest, and with nitrogen can put it further. Its conduction edge passes over up to as many empty levels that are spread over fewer than ten atoms.", "run_times": ["r²SCAN and HSE06 on the channel's crystal (8 atoms): 8 s on 16 vCPUs (Intel Xeon).", "melt, quench and vibrations of the glass with PET-MAD, 6 runs (114 atoms): 1,701 to 1,749 s each on 4 vCPUs (AMD EPYC).", "r²SCAN relaxation of the glass in the DFT code, 6 runs (114 atoms): 88 to 669 s each on 16 vCPUs (AMD EPYC).", "levels of the glass in the DFT code, once with HSE06 and twice with dielectric-dependent PBE0, 6 runs (114 atoms): 209 to 320 s each on 16 vCPUs (AMD EPYC).", "melt and quench of the insulator on the channel with PET-MAD, 10 runs (277 atoms): 839 to 2,415 s each on 16 vCPUs (AMD EPYC, Intel Xeon).", "r²SCAN relaxation of the stack in the DFT code, 10 runs (373 atoms): 201 to 491 s each on 16 vCPUs (AMD EPYC, Intel Xeon)."]}